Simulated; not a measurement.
{"formula": "H5As3O10", "space_group": "P-1", "property": "spin–orbit splittings at the band edges", "method": {"name": "r²SCAN with spin–orbit coupling", "program": "dft", "known_error": "In our tests on 11 semiconductors with no atom heavier than tellurium, r²SCAN's split-off energies were typically 5% under the measured ones (in Carrier and Wei, arXiv:cond-mat/0403409), while its gaps are usually too narrow, and its spin splittings have had only one test against measurement (Sakano et al., arXiv:1205.3005)."}, "notes": ["The bands, and so the gap, were made self-consistent with spin–orbit coupling, with no atom moved.", "The crystal has an inversion, which with time reversal keeps every level twofold, so no band's spins are split.", "Coordinates of k are in the reciprocal axes of the conventional cell.", "The remaining notes are on the crystal's structure and ground state.", "The gap in r²SCAN+rVV10 is typically 20 to 30% too narrow, by our tests."], "values": {"r²SCAN_gap_without_the_coupling_eV": 4.22, "r²SCAN_gap_with_the_coupling_eV": 4.22, "valence_top_at": "near k = (0.06, 0.12, −0.46)", "conduction_bottom_at": "Γ", "valence_spin_splitting_meV": 0, "valence_spin_splitting_coefficient_α_eV_Å": 0, "conduction_spin_splitting_meV": 0, "conduction_spin_splitting_coefficient_α_eV_Å": 0}, "structure": {"cell": {"a": 4.666, "b": 5.645, "c": 7.128, "alpha": 100.49, "beta": 98.02, "gamma": 100.67}, "sites": [["H", "1a", 0, 0, 0], ["H", "2i", 0.2205, 0.6654, 0.8937], ["H", "2i", 0.439, 0.301, 0.3294], ["As", "1f", 0.5, 0, 0.5], ["As", "2i", 0.1079, 0.2591, 0.7727], ["O", "2i", 0.0004, 0.794, 0.021], ["O", "2i", 0.1817, 0.7349, 0.3979], ["O", "2i", 0.3228, 0.5515, 0.8169], ["O", "2i", 0.3097, 0.1987, 0.3945], ["O", "2i", 0.334, 0.0633, 0.7229]], "relaxed_in": "r²SCAN+rVV10", "starting_structure": "a measured one from the Crystallography Open Database"}, "ground_state": {"method": "r²SCAN+rVV10", "program": "dft", "energy_above_hull_meV_per_atom": 0, "magnetic_order": "none"}, "notes_on_the_results": {"notes": ["Without the coupling, neither edge is a threefold level that lies clear of the other bands, so no split-off energy is given."]}, "run_times": {"this_property": ["r²SCAN single point (18 atoms, 60 k-points): 12 s on 4 vCPUs (AMD EPYC).", "r²SCAN single point (18 atoms, 240 k-points): 11 s on 16 vCPUs (AMD EPYC).", "r²SCAN single point with band energies, 2 runs (18 atoms, 60 k-points): 6 s (bands at 30 k-points) and 13 s (bands at 212 k-points) on 16 vCPUs (AMD EPYC).", "r²SCAN+SOC single point with band energies (18 atoms, 60 k-points, with a search for the band edges over many further k-points): 20 s on 16 vCPUs (AMD EPYC).", "Together these used 14 vCPU-minutes."]}}